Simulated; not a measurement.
{"formula": "K3Hg4", "space_group": "Immm", "property": "Bader charges", "method": {"name": "r²SCAN, with Bader's analysis of the density", "program": "our DFT code", "known_error": "In our tests on over 100 crystals, our DFT code's and VASP's mean charges of an element differed by 0.01 e in the median, and by about 0.3 e at most, in perchlorates, where our DFT code's match a calculation with all the electrons."}, "notes": ["Sites are numbered by element in the order of the structure's list, and are given only where an element's atoms differ by 0.05 e or more.", "A Bader charge is not an oxidation state: in a salt it's usually smaller, and in an alloy it also counts how the atoms share the space.", "Our own script averages the atoms' charges, and gives any maximum of the density on a bond between two like atoms of a non-metal or metalloid to those atoms.", "Electrons between the atoms, as in an electride, count as an atom's unless the density has a maximum there.", "The values leave out spin–orbit coupling."], "structure": {"cell": {"a": 4.739, "b": 4.962, "c": 21.757}, "sites": [["K", "2a", 0, 0, 0], ["K", "4j", 0.5, 0, 0.3121], ["Hg", "4i", 0, 0, 0.4323], ["Hg", "4j", 0.5, 0, 0.1442]], "relaxed_in": "r²SCAN", "starting_structure": "a calculated one from the Alexandria database"}, "values": {"mean_charges_e": {"K": 0.73, "Hg": -0.55}, "charges_of_unlike_sites_e": {"Hg1": -0.47, "Hg2": -0.62}, "mean_basin_volumes_Å3": {"K": 25.2, "Hg": 45.0}}, "ground_state": {"method": "r²SCAN", "program": "our DFT code", "energy_above_hull_meV_per_atom": 14, "magnetic_order": "none"}, "run_times": {"this_property": ["Our DFT code, r²SCAN single point with Bader charges (7 atoms, 384 k-points): 36 s on 4 vCPUs (Intel Xeon)."]}}